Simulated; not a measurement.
{"material": "amorphous SiO₂/largely crystalline HfO₂ with an oxide layer of 50% Ba and 50% La, at 3.6×10¹⁴ cations/cm²", "family": "thinner and thicker dipole layers between amorphous silica and largely crystalline hafnia", "design": {"dopant": "La", "codopant": "Ba", "share": 50, "cations": 4}, "added_cations_1e14_per_cm2": {"Ba": 1.81, "La": 1.81}, "method": "Learned potentials made this structure. NEP89 quenched the two films, and PET-MAD relaxed them, and then, with every mass set to 25 u, melted the middle of the stack at 5000 K, held it at 3200 K for 4.5 ps, cooled it to 1400 K in 9 ps and then to 100 K, and relaxed it. r²SCAN at 500 eV (PAW, Γ point, dipole correction) then relaxed it for up to 12 steps, towards 0.12 eV/Å. Atoms tagged 0 stayed where the potentials put them, and those tagged 2 moved as one body. The undoped stacks' and crystalline oxides' values were calculated beforehand in the DFT code, with the same PAW files. A threshold shift is the vacuum step of a blank, which is the same stack with a layer of HfO₂, less this stack's. The blank's layer has as many cations as this one. What HSE06 adds to the blank is taken from a blank with eight. No cell was tested for whether bonds still join the silica to the hafnia.", "check_against_measurements": "At this dose the method failed its check. With La, Al and Y, mean shifts from the blank were 0.165 V off, where predicting no shift gives 0.166, though the three came out in the measured order. From the stack with no layer, which wasn't the check's zero, they were 0.05 V off. The measured values were interpolated or scaled from other doses, and the other elements and quantities are unchecked at this one. No measured shift was compared for Ba. Measured with La alone, in other stacks: −55 mV for each 10¹⁴/cm² (Suarez-Segovia et al., IEEE Electron Device Letters), and −0.35 V from a cap of unknown dose (Sato et al., VLSI Symposium 2008).", "limits": "There is no silicon channel, gate metal or fixed charge, and the layer was put at the interface by hand. The potentials have no explicit long-range electrostatics. PET-MAD's energies favour large dipoles more than r²SCAN's do, so it probably exaggerates differences between layers. The slab's free faces can set its gap. The melt's height is fixed by an assumed volume for each oxide, which the added thickness mostly repeats.", "note": "This is one small glass. Its step scatters from glass to glass by 0.6 to 1.2 V, depending on the layer, so only the mean of many is a prediction. A state's shares are as the DFT code divides it among the atoms, and another division would give other shares.", "zero_of_the_shifts": "The blank only adds HfO₂ to HfO₂, which should shift nothing, yet its vacuum step lies 0.21 ± 0.05 V from that of the stack with no layer, for an unknown cause. So the zero of these shifts is unsure by about that much, and those from the blank were mostly more negative than the measured ones.", "threshold_shift_of_all_cells_V": {"mean": -0.642, "standard_error": 0.069, "cells": 128, "mean_from_the_stack_with_no_layer": -0.429}, "r2SCAN": {"vacuum_step_hafnia_less_silica_eV": -0.507, "slab_gap_eV": 4.422, "highest_filled_state_shares": {"Si": 0.02, "O": 0.96, "Hf": 0.02, "Ba": 0.0, "La": 0.0}, "lowest_empty_state_shares": {"Si": 0.0, "O": 0.39, "Hf": 0.61, "Ba": 0.0, "La": 0.0}, "threshold_shift_V": -1.038, "largest_force_left_eV_per_angstrom": 0.11, "dopants": {"Ba": {"effective_coordination_number": 5.91, "oxygen_bond_angstrom": 2.715, "share_of_its_oxygens_on_Si": 0.67, "share_of_its_oxygens_on_Hf": 0.58}, "La": {"effective_coordination_number": 5.49, "oxygen_bond_angstrom": 2.419, "share_of_its_oxygens_on_Si": 0.27, "share_of_its_oxygens_on_Hf": 0.82}}, "Si_O_Si_bridges": 43, "oxygens_on_one_Si": 10, "O_O_bonds": 0}, "structure_from_the_learned_potentials": {"cell_angstrom": [10.5, 10.5, 28.0], "elements": "Si O Si Si Si O O O O Si O O Si O O O O O Si O O Si O O Si Si O Si O Si O O O O Si O O Si O Si O O O Si Si O Si Si Si O Si O O O Si O O O O O O O O Si O O O O O Si O O O Hf Hf Hf Hf Hf Hf O Hf O Hf O O O O O Hf Hf O O O O Hf O O O Hf O O O O O Hf O O O O Hf Hf Hf Hf O O O O O O O O Hf O Hf O O O Hf O O O O Hf O O O O Hf O Hf O O Hf O O Ba Ba La O O O O La", "tags": "111101100011101111100011001001100010010001111001001111000110010000110111121221211111212122211222211112121211212212112211112112211122112222221222111111111", "positions_angstrom": [[9.223, 7.37, 12.291], [10.158, 8.546, 12.985], [5.781, 9.231, 11.289], [2.679, 7.913, 9.314], [8.864, 7.868, 6.401], [0.199, 1.839, 11.93], [2.529, 1.821, 13.399], [5.533, 2.681, 6.739], [7.373, 4.471, 6.099], [2.384, 2.802, 8.954], [2.328, 8.501, 13.394], [1.019, 2.988, 9.742], [7.387, 7.043, 14.54], [10.433, 10.126, 8.629], [5.306, 0.123, 10.532], [9.178, 1.374, 9.886], [9.049, 7.818, 10.683], [3.323, 9.413, 9.296], [7.898, 7.514, 9.549], [9.747, 3.645, 5.45], [7.304, 3.575, 8.543], [9.928, 2.061, 5.83], [4.335, 8.629, 11.814], [9.98, 6.005, 12.65], [4.35, 5.27, 8.858], [6.373, 3.944, 7.249], [2.084, 7.785, 10.821], [0.784, 9.171, 7.617], [3.167, 4.187, 8.739], [3.179, 3.332, 13.688], [0.763, 0.059, 13.948], [6.188, 0.344, 5.72], [8.029, 0.079, 7.565], [1.421, 7.861, 8.303], [1.393, 0.933, 12.711], [2.064, 2.247, 7.491], [4.922, 0.519, 8.072], [5.108, 4.424, 11.859], [10.311, 8.581, 6.48], [8.949, 4.845, 6.231], [3.718, 6.763, 8.938], [3.484, 6.454, 17.144], [6.503, 9.749, 12.601], [8.49, 4.545, 9.112], [4.141, 0.316, 9.436], [1.906, 10.106, 6.934], [2.13, 1.106, 6.358], [10.214, 2.526, 10.503], [5.07, 1.144, 6.572], [5.334, 5.141, 7.59], [2.726, 8.83, 11.868], [2.13, 10.367, 11.689], [3.252, 1.643, 9.72], [7.765, 5.894, 9.603], [7.746, 10.481, 5.959], [3.649, 1.097, 5.774], [9.071, 6.394, 5.726], [5.085, 4.96, 10.298], [6.228, 3.262, 12.214], [9.815, 1.931, 7.459], [0.899, 1.515, 5.359], [4.522, 3.016, 14.616], [9.45, 4.824, 7.788], [9.256, 0.728, 8.398], [8.181, 7.773, 7.886], [7.981, 8.925, 5.52], [3.61, 3.811, 12.173], [9.232, 3.825, 10.395], [8.751, 1.072, 5.242], [0.843, 8.904, 14.029], [6.567, 8.308, 10.14], [2.019, 4.242, 14.32], [10.157, 8.742, 17.787], [7.003, 9.18, 22.328], [5.31, 7.594, 17.362], [8.753, 6.596, 21.23], [5.251, 1.344, 21.227], [3.449, 5.045, 18.626], [5.251, 6.593, 21.231], [7.9, 2.597, 14.422], [6.96, 4.877, 18.6], [5.458, 5.4, 13.096], [6.399, 3.937, 14.309], [3.624, 8.898, 16.838], [1.75, 10.475, 22.698], [0.215, 3.687, 16.75], [0.006, 5.187, 20.75], [1.736, 6.383, 19.049], [0.002, 9.183, 22.329], [1.751, 6.594, 21.234], [10.498, 10.436, 20.745], [1.819, 1.171, 19.085], [8.679, 3.805, 18.487], [3.5, 10.432, 20.743], [0.002, 3.93, 22.331], [7.003, 2.457, 20.939], [1.749, 2.781, 22.755], [5.204, 6.356, 19.074], [8.744, 7.448, 17.319], [5.164, 1.172, 19.065], [8.803, 6.313, 19.095], [8.753, 8.031, 22.756], [0.266, 1.05, 16.998], [5.251, 10.473, 22.7], [6.829, 10.412, 18.602], [0.003, 7.713, 20.939], [3.392, 3.678, 17.093], [6.534, 0.982, 16.911], [8.75, 10.473, 22.704], [3.542, 10.255, 18.506], [8.753, 1.345, 21.229], [3.502, 9.18, 22.328], [0.129, 10.425, 18.628], [1.752, 8.034, 22.758], [1.667, 3.824, 18.923], [6.028, 7.705, 15.224], [7.004, 10.43, 20.744], [3.501, 7.706, 20.942], [0.992, 8.122, 15.421], [1.872, 9.148, 18.732], [7.731, 7.418, 12.971], [5.064, 2.482, 17.314], [0.001, 2.464, 20.936], [1.758, 2.463, 17.413], [0.094, 6.263, 17.049], [7.003, 7.707, 20.94], [8.749, 5.222, 22.701], [1.783, 7.69, 17.341], [8.72, 0.761, 18.957], [6.959, 6.284, 17.232], [5.252, 2.781, 22.753], [3.498, 5.18, 20.748], [10.457, 4.906, 18.566], [5.228, 3.811, 18.854], [6.999, 5.181, 20.745], [3.501, 2.458, 20.94], [5.25, 5.222, 22.703], [3.5, 3.929, 22.331], [8.753, 2.781, 22.757], [1.749, 1.346, 21.226], [6.533, 3.675, 16.588], [5.252, 8.032, 22.754], [7.002, 3.928, 22.329], [1.752, 5.224, 22.71], [5.195, 9.096, 18.8], [7.78, 1.308, 12.269], [4.683, 9.924, 14.614], [8.656, 2.283, 16.583], [7.299, 8.814, 17.553], [8.739, 7.538, 15.342], [7.654, 5.43, 14.687], [3.442, 1.133, 16.978], [0.122, 5.409, 14.736]]}, "structure_after_r2SCAN": {"cell_angstrom": [10.5, 10.5, 28.0], "elements": "Si O Si Si Si O O O O Si O O Si O O O O O Si O O Si O O Si Si O Si O Si O O O O Si O O Si O Si O O O Si Si O Si Si Si O Si O O O Si O O O O O O O O Si O O O O O Si O O O Hf Hf Hf Hf Hf Hf O Hf O Hf O O O O O Hf Hf O O O O Hf O O O Hf O O O O O Hf O O O O Hf Hf Hf Hf O O O O O O O O Hf O Hf O O O Hf O O O O Hf O O O O Hf O Hf O O Hf O O Ba Ba La O O O O La", "tags": "111101100011101111100011001001100010010001111001001111000110010000110111121221211111212122211222211112121211212212112211112112211122112222221222111111111", "positions_angstrom": [[9.067, 7.469, 12.131], [9.974, 8.677, 12.778], [5.748, 9.258, 11.296], [2.68, 7.909, 9.306], [8.864, 7.868, 6.401], [0.179, 1.897, 11.881], [2.577, 1.732, 13.244], [5.533, 2.681, 6.739], [7.373, 4.471, 6.099], [2.384, 2.802, 8.954], [2.157, 8.526, 13.334], [0.995, 3.025, 9.695], [7.07, 7.256, 14.256], [10.433, 10.126, 8.629], [5.281, 0.154, 10.529], [9.156, 1.401, 9.867], [9.002, 7.911, 10.53], [3.316, 9.411, 9.275], [7.812, 7.54, 9.498], [9.747, 3.645, 5.45], [7.304, 3.575, 8.543], [9.928, 2.061, 5.83], [4.281, 8.706, 11.834], [9.814, 6.105, 12.482], [4.35, 5.27, 8.858], [6.373, 3.944, 7.249], [2.092, 7.748, 10.802], [0.784, 9.171, 7.617], [3.167, 4.187, 8.739], [2.995, 3.298, 13.636], [0.648, 0.116, 13.826], [6.188, 0.344, 5.72], [8.029, 0.079, 7.565], [1.421, 7.861, 8.303], [1.343, 0.934, 12.602], [2.064, 2.247, 7.491], [4.922, 0.519, 8.072], [4.915, 4.495, 11.856], [10.311, 8.581, 6.48], [8.949, 4.845, 6.231], [3.718, 6.763, 8.938], [3.058, 6.614, 16.858], [6.484, 9.848, 12.572], [8.47, 4.577, 9.105], [4.124, 0.315, 9.429], [1.906, 10.106, 6.934], [2.13, 1.106, 6.358], [10.196, 2.564, 10.462], [5.07, 1.144, 6.572], [5.334, 5.141, 7.59], [2.662, 8.833, 11.843], [2.029, 10.345, 11.576], [3.232, 1.64, 9.723], [7.707, 5.912, 9.576], [7.746, 10.481, 5.959], [3.649, 1.097, 5.774], [9.071, 6.394, 5.726], [5.041, 4.977, 10.298], [5.99, 3.318, 12.223], [9.815, 1.931, 7.459], [0.899, 1.515, 5.359], [4.342, 3.087, 14.593], [9.45, 4.824, 7.788], [9.256, 0.728, 8.398], [8.181, 7.773, 7.886], [7.981, 8.925, 5.52], [3.403, 3.922, 12.167], [9.204, 3.855, 10.385], [8.751, 1.072, 5.242], [0.64, 8.967, 13.856], [6.48, 8.332, 10.098], [1.693, 3.984, 14.263], [9.751, 8.866, 17.537], [6.549, 9.375, 22.017], [4.89, 7.767, 17.078], [8.299, 6.791, 20.918], [4.796, 1.539, 20.916], [3.021, 5.209, 18.33], [4.797, 6.789, 20.919], [7.842, 2.883, 14.252], [6.543, 5.064, 18.311], [5.259, 5.521, 13.046], [6.266, 4.128, 14.248], [3.208, 9.076, 16.561], [1.296, 10.67, 22.386], [-0.245, 3.813, 16.509], [-0.448, 5.382, 20.439], [1.279, 6.551, 18.754], [-0.452, 9.378, 22.018], [1.297, 6.789, 20.922], [10.044, 10.632, 20.434], [1.384, 1.353, 18.776], [8.258, 3.962, 18.286], [3.046, 10.627, 20.432], [-0.452, 4.126, 22.02], [6.549, 2.652, 20.628], [1.295, 2.976, 22.443], [4.774, 6.545, 18.771], [8.325, 7.62, 16.995], [4.722, 1.37, 18.737], [8.349, 6.489, 18.793], [8.299, 8.227, 22.445], [-0.126, 1.166, 16.701], [4.797, 10.668, 22.388], [6.369, 10.579, 18.3], [-0.451, 7.908, 20.628], [2.956, 3.858, 16.809], [6.06, 1.104, 16.56], [8.296, 10.668, 22.392], [3.109, 10.448, 18.201], [8.299, 1.54, 20.917], [3.048, 9.376, 22.016], [-0.286, 10.565, 18.341], [1.297, 8.229, 22.446], [1.238, 3.995, 18.621], [5.664, 7.855, 14.89], [6.55, 10.626, 20.432], [3.047, 7.902, 20.63], [0.618, 8.167, 15.22], [1.454, 9.334, 18.454], [7.512, 7.46, 12.662], [4.634, 2.68, 16.946], [-0.453, 2.66, 20.625], [1.34, 2.627, 17.104], [-0.378, 6.383, 16.751], [6.548, 7.902, 20.629], [8.294, 5.418, 22.389], [1.368, 7.853, 17.102], [8.279, 0.913, 18.621], [6.529, 6.454, 16.925], [4.798, 2.976, 22.442], [3.044, 5.375, 20.436], [10.013, 5.07, 18.305], [4.801, 4.005, 18.509], [6.545, 5.376, 20.434], [3.047, 2.653, 20.628], [4.796, 5.417, 22.392], [3.046, 4.124, 22.019], [8.299, 2.977, 22.445], [1.295, 1.541, 20.914], [6.241, 3.841, 16.365], [4.798, 8.227, 22.442], [6.548, 4.124, 22.017], [1.297, 5.419, 22.399], [4.753, 9.278, 18.514], [7.634, 1.468, 12.162], [4.51, 10.236, 14.491], [8.298, 2.373, 16.464], [6.865, 8.966, 17.308], [8.314, 7.956, 15.053], [7.494, 5.668, 14.525], [3.014, 1.314, 16.655], [-0.212, 5.332, 14.545]]}, "run_times": ["melt and quench of 2 cells with the learned potential PET-MAD, 64 runs (153 atoms): 1,863 to 4,908 s each on 4 vCPUs (AMD EPYC, Intel Xeon).", "r²SCAN relaxation, 128 runs (153 atoms): 119 to 816 s each on 16 vCPUs (AMD EPYC, Intel Xeon).", "HSE06 single point, 4 runs (153 atoms): 329 to 444 s each on 16 vCPUs (AMD EPYC)."]}